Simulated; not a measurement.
{"formula": "NH4NiWSe4", "space_group": "P1", "property": "effective masses", "method": {"name": "r²SCAN+rVV10 without spin–orbit coupling or phonons, as the bare bands' conductivity masses, averaged over each edge's carriers at 300 K", "program": "The DFT code and BoltzTraP2 26.3.1"}, "notes": ["A carrier's mass is the harmonic mean over directions.", "The distance to the next band is the least at one k-point, among the states within 0.1 eV of the edge.", "The moments are held in their order, which a real crystal may have lost at 300 K. Another order, even of nearly the same energy, can halve or double a heavy mass.", "The remaining notes are on the crystal's structure and ground state.", "r²SCAN's large moments can open a gap in a chalcogenide or pnictide of Fe, Co or Ni that is really a metal, as FeSe is, though a real gap may also be over twice as wide.", "r²SCAN+rVV10 can choose the wrong magnetic order, or give one to a crystal that really has none."], "caution": "Some of these results are doubtful; see the notes after them.", "structure": {"cell": {"a": 5.518, "b": 6.383, "c": 6.535, "alpha": 76.96, "beta": 64.91, "gamma": 64.73}, "sites": [["N", "1a", 0, 0, 0], ["H", "1a", 0.0581, 0.0356, 0.8269], ["H", "1a", 0.1812, 0.9057, 0.0377], ["H", "1a", 0.8709, 0.905, 0.056], ["H", "1a", 0.8898, 0.1544, 0.0794], ["Ni", "1a", 0.2605, 0.4959, 0.501], ["W", "1a", 0.7543, 0.4958, 0.4992], ["Se", "1a", 0.1989, 0.1809, 0.4255], ["Se", "1a", 0.3974, 0.4012, 0.8124], ["Se", "1a", 0.62, 0.5898, 0.1824], ["Se", "1a", 0.8112, 0.8086, 0.5754]], "relaxed_in": "r²SCAN+rVV10", "starting_structure": "a calculated one from the Alexandria database"}, "values": {"electron_mass_mₑ": 3.7, "electron_masses_by_direction_mₑ": {"at 15° from [110]": 1.8, "at 6° from [1−10]": 5.0, "at 3° from the normal to the ab plane": 26}, "electron_density_of_states_mass_mₑ": 5.1, "effective_density_of_conduction_states_at_300_K_per_cm3": 2.9e+20, "distance_to_the_next_conduction_band_of_its_spin_eV": 0.71, "hole_mass_mₑ": 2.0, "hole_masses_by_direction_mₑ": {"at 20° from c": 1.3, "at 20° from [11−1]": 1.7, "at 23° from [1−1−1]": 8.2}, "hole_density_of_states_mass_mₑ": 3.3, "effective_density_of_valence_states_at_300_K_per_cm3": 1.5e+20, "distance_to_the_next_valence_band_of_its_spin_eV": 0.32}, "ground_state": {"method": "r²SCAN+rVV10", "program": "dft", "energy_above_hull_meV_per_atom": 43, "magnetic_order": "antiferromagnetic"}, "notes_on_the_results": {"notes": ["The gap of these bands, 0.30 eV, is well under HSE06's, 1.68, but HSE06 can overstate the gaps of such compounds, so either may be the nearer.", "The real crystal may be a metal, without these band edges.", "The magnetic cell is twice as large as the crystal's primitive cell. That folds the bands, so the next band can be the same one, brought from another wavevector."], "on_the_method": {"known_error": "We have no test on magnets or on bands as narrow as its electrons', whose masses depend strongly on the functional, and whose real carriers often hop as small polarons."}}, "run_times": {"this_property": ["r²SCAN+rVV10 single point with band energies, 5 runs (22 atoms, 126 k-points, spin-polarised): from 88 s (bands at 82 k-points) to 4.8 min (bands at 320 k-points) on 16 vCPUs (Intel Xeon), summing to 18 min.", "BoltzTraP2, band interpolation and Boltzmann transport (22 atoms, 6 bands, 610 irreducible k-points): 6 s on 4 vCPUs (AMD EPYC).", "Together these used 4.9 vCPU-hours."]}}